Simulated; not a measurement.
{"formula": "KNa2LaBr6", "space_group": "R3", "property": "Bader charges", "method": {"name": "r²SCAN+rVV10, with Bader's analysis of the density", "program": "our DFT code", "known_error": "In our tests on over 100 crystals, our DFT code's and VASP's mean charges of an element differed by 0.01 e in the median, and by about 0.3 e at most, in perchlorates, where our DFT code's match a calculation with all the electrons."}, "notes": ["A Bader charge is not an oxidation state: in a salt it's usually smaller, and in an alloy it also counts how the atoms share the space.", "Our own script averages the atoms' charges, and gives any maximum of the density on a bond between two like atoms of a non-metal or metalloid to those atoms.", "The remaining notes are on the crystal's structure and ground state.", "The gap of a halide in r²SCAN+rVV10 is typically 25 to 35% too narrow, by our tests."], "values": {"mean_charges_e": {"K": 0.85, "Na": 0.88, "La": 2.03, "Br": -0.77}, "mean_basin_volumes_Å3": {"K": 22.0, "Na": 9.6, "La": 22.2, "Br": 44.1}}, "structure": {"cell": {"a": 7.557, "c": 20.324}, "sites": [["K", "3a", 0, 0, 0], ["Na", "3a", 0, 0, 0.2009], ["Na", "3a", 0, 0, 0.7108], ["La", "3a", 0, 0, 0.5153], ["Br", "9b", -0.0037, 0.3165, 0.1134], ["Br", "9b", 0.0674, 0.7177, 0.2776]], "relaxed_in": "r²SCAN+rVV10", "starting_structure": "a calculated one from the Alexandria database"}, "ground_state": {"method": "r²SCAN+rVV10", "program": "our DFT code", "energy_above_hull_meV_per_atom": 58, "magnetic_order": "none"}, "notes_on_the_results": {"notes": ["The basins leave out 2% of the cell, where the density is under 0.001 electrons per bohr³."]}, "run_times": {"this_property": ["Our DFT code, r²SCAN+rVV10 single point with Bader charges (10 atoms, 5×5×5 k-mesh): 19 s on 4 vCPUs (AMD EPYC)."]}}